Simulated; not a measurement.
{"formula": "SrCa5O6", "space_group": "C2/m", "property": "point defect", "of": {"defect": "N on O's site", "site": ["O", "4i", 0.2582, 0, 0.7435]}, "method": {"name": "HSE06 supercell at one k-point, with the atoms held where r²SCAN left them after a search in PBEsol, and corrected for its size", "program": "VASP 6.6.1, with our DFT code for the band gap and the permittivities, and pydefect 0.10.1 for the correction", "known_error": "Only two deep acceptors' levels were checked, which were 0.06 and 0.13 eV deeper than measured."}, "notes": ["Each charge's spin was chosen at a k-point that splits degenerate levels, and in PBEsol unless another came close there, so a higher one may be the true one. Only the nearest neighbours are listed, so longer bonds may be left out.", "The remaining notes are on the crystal's structure and ground state.", "The gap in r²SCAN is typically 20 to 30% too narrow, by our tests."], "caution": "Some of these results are doubtful; see the notes after them.", "structure": {"cell": {"a": 5.954, "b": 10.314, "c": 5.949, "beta": 109.48}, "sites": [["Sr", "2a", 0, 0, 0], ["Ca", "2d", 0, 0.5, 0.5], ["Ca", "4g", 0, 0.3334, 0], ["Ca", "4h", 0, 0.1683, 0.5], ["O", "4i", 0.2582, 0, 0.7435], ["O", "8j", 0.2433, 0.3281, 0.7462]], "relaxed_in": "r²SCAN", "starting_structure": "a calculated one from the Alexandria database"}, "values": {"host_band_gap_eV": 5.19, "stable_charges": null, "transition_levels": [{"charges": "+3/+1", "above_valence_band_eV": null, "below_conduction_band_eV": null}, {"charges": "+1/0", "above_valence_band_eV": 1.04, "below_conduction_band_eV": 4.15}, {"charges": "0/-1", "above_valence_band_eV": 2.56, "below_conduction_band_eV": 2.63}]}, "ground_state": {"method": "r²SCAN", "program": "our DFT code", "energy_above_hull_meV_per_atom": 19, "magnetic_order": "none"}, "notes_on_the_results": {"notes": ["Charges from +3 to −1 were calculated, in a supercell of 60 atoms whose images lie 9.7 Å apart. There, at one mean-value k-point, away from Γ, VASP relaxed 21 defect structures with PBEsol, and then, with r²SCAN, the best at each charge that the defect held. A relaxation stops, often at its first step in the second functional, once it is predicted to gain under 4 meV more in the first or 8 meV in the second, and that gain is counted. One that runs out of steps may have up to 50 meV left. The size correction (after Kumagai and Oba) uses a static permittivity of 15.3 to 15.6 by axis. Of two sites it is on the one that is lowest at a charge of −1, by 0.01 eV in PBEsol. Its other charges were started only there, and on another site its levels may differ.", "VASP then ran HSE06 on four of the defect's structures and on the perfect cell, with the atoms held. Those are the states that were stable in r²SCAN or might become so, and the hybrid hasn't tested any other charge. The valence-band top is the perfect cell's highest level, moved by r²SCAN's step from its k-point to the true top, and the gap of 5.2 eV is HSE06's by our DFT code.", "As the Fermi level rises through the gap, the defect's charge seems to go from +3 to +1, then 0, then −1. (+3/+1) isn't settled: at a charge of +2, its electron might trap itself in so polar a crystal, and no distortion that would trap it was calculated. Whatever that state's energy, the charges +3 and +1 cross 0.77 eV above the valence-band top and 4.42 eV below the conduction-band bottom. The charge of +1 may not be stable at all, since the state at a charge of +2 may lie lower. (+1/0) lies 1.04 eV above the valence-band top and 4.15 eV below the conduction-band bottom. (0/−1) lies 2.56 eV above the valence-band top and 2.63 eV below the conduction-band bottom.", "Counting from the valence-band top, the study from r²SCAN's energies, in the same gap, has (+3/+1) unsettled at 0.50 eV; (+1/0) at 1.08 eV; (0/−1) at 2.56 eV.", "At a charge of −1, it has 5 Ca at 2.34 to 2.40 Å and 1 Sr at 2.49 Å, where O had 5 Ca at 2.36 to 2.45 Å and 1 Sr at 2.50 Å. At a charge of 0, with one unpaired electron and 83% of the atoms' spin on one N, it has 5 Ca at 2.41 to 2.50 Å and 1 Sr at 2.50 Å, where O had 5 Ca at 2.36 to 2.45 Å and 1 Sr at 2.50 Å. At a charge of +1, with two unpaired electrons and 82% of the atoms' spin on one N, it has 5 Ca at 2.47 to 2.55 Å and 1 Sr at 2.58 Å, where O had 5 Ca at 2.36 to 2.45 Å and 1 Sr at 2.50 Å. At a charge of +3, it has 2 O at 1.49 to 1.52 Å and 3 Ca at 2.20 to 2.44 Å, where O had 5 Ca at 2.36 to 2.45 Å and 1 Sr at 2.50 Å (of which 1 Sr is now 3.67 Å away and 2 Ca are now 3.84 to 4.18 Å away), and lies 1.8 Å off the site.", "HSE06 often makes so wide a gap too narrow, by a few tenths of an eV or, in the widest, by over 2 eV, so levels may lie further from one edge or both than is given, and one just inside the true gap may be missed."]}, "run_times": {"this_property": ["Our DFT code, r²SCAN single point (12 atoms, 60 k-points): 9 s on 4 vCPUs (AMD EPYC).", "Our DFT code, HSE06 single point with band energies (12 atoms, 36 k-points, bands at 1 k-point): 34 s on 16 vCPUs (AMD EPYC).", "Our DFT code, r²SCAN single point with band energies (12 atoms, 5×5×5 k-mesh, bands at 4 k-points): 13 s on 4 vCPUs (AMD EPYC).", "Our DFT code, r²SCAN DFPT Γ-point phonons, permittivity and Born charges with their ground state (12 atoms, 60 k-points, further k-points of its own for the field's response): 26 s on 16 vCPUs (AMD EPYC).", "pydefect, finite-size charge corrections, 26 runs: 2 to 4 s each on 4 vCPUs (AMD EPYC), summing to 73 s.", "Its runs, timed or not, include those on the perfect crystal, and the semilocal search for the defect's structures."]}}